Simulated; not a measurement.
{"formula": "Ac(OH)S", "space_group": "P3m1", "property": "orbital make-up of the electronic states", "method": {"name": "r²SCAN, with Löwdin's projections of the states", "program": "our DFT code", "known_error": "In our tests on 61 crystals, our DFT code and VASP agreed within 0.05 eV on a centre and 1 point on a share nine times in ten, but another choice of orbitals often changes a share by 10 to 60% of itself, and typically moves a centre by 0.1 eV, or by 0.3 for an early metal's d and 0.7 for a metal's p."}, "notes": ["Our DFT code projects the states on free atoms' orbitals, made orthogonal by Löwdin's method, and our own script averages over energy, so counts and shares are approximate.", "A shell's centre is the mean energy of the middle 80% of its filled states, over all its element's atoms, and its marks are the means around their 10% and 90% points. Its count includes its share of the bonds, so a formally empty shell has one too.", "What a shell has below the lowest energy that is counted, as in the 2s bands of N, O and F, is left out, so its count can be short.", "Energies are from the valence-band top, and states are counted down to −12 eV. A shell may have gaps between its marks, so its centre is a mean and needn't be a level. Weight in a distant band can pull a mark far out, and the centre too.", "The shares of the highest filled and the lowest empty state are means over any states that are degenerate with them. Those within 0.3 eV can differ, since a flatter band nearby can outweigh that state.", "The rest of the states lies in shells that aren't named, such as most elements' outer s, or in no orbital, as between the atoms. Most metals' empty p shells aren't projected on, so their neighbours' counts and shares take in part of that weight.", "The d shell of Ac is wide enough to take in part of the neighbours' states, so its weight in the filled states can be too high.", "The f shell of Ac is empty in the free atom, so its count is mixed in from other states, and its weight in the filled states depends much on the projection.", "r²SCAN puts the empty f levels of Ac too low, so their share of the lowest empty states can be too high.", "The values leave out spin–orbit coupling.", "The remaining notes are on the crystal's structure and ground state.", "The gap in r²SCAN is typically 20 to 30% too narrow, by our tests."], "values": {"filled_shells": {"Ac 6d": {"electrons_per_atom": 1.4, "centre_eV": -2.99, "lower_mark_eV": -9.5, "upper_mark_eV": -0.8}, "Ac 5f": {"electrons_per_atom": 0.4, "centre_eV": -2.8, "lower_mark_eV": -9.3, "upper_mark_eV": -0.6}, "O 2p": {"electrons_per_atom": 4.7, "centre_eV": -4.0, "lower_mark_eV": -6.5, "upper_mark_eV": -1.9}, "H 1s": {"electrons_per_atom": 0.3, "centre_eV": -6.5, "lower_mark_eV": -6.9, "upper_mark_eV": -5.5}, "S 3p": {"electrons_per_atom": 4.7, "centre_eV": -1.02, "lower_mark_eV": -2.0, "upper_mark_eV": -0.5}}, "shares_within_0.3_eV_of_the_valence_band_top_percent": {"S 3p": 81, "O 2p": 10, "Ac 5f": 4, "Ac 6d": 3, "the rest": 3}, "shares_within_0.3_eV_of_the_conduction_band_bottom_percent": {"Ac 6d": 66, "Ac 5f": 10, "S 3p": 4, "O 2p": 3, "H 1s": 2, "the rest": 14}, "shares_of_the_highest_filled_state_percent": {"S 3p": 82, "O 2p": 12, "Ac 5f": 3, "Ac 6d": 1, "the rest": 2}, "shares_of_the_lowest_empty_state_percent": {"Ac 6d": 66, "Ac 5f": 10, "O 2p": 3, "H 1s": 2, "S 3p": 2, "the rest": 17}}, "structure": {"cell": {"a": 4.331, "c": 4.327}, "sites": [["Ac", "1a", 0, 0, 0], ["O", "1b", "1/3", "2/3", 0.0776], ["H", "1b", "1/3", "2/3", 0.3026], ["S", "1c", "2/3", "1/3", 0.5424]], "relaxed_in": "r²SCAN", "starting_structure": "a calculated one from the Alexandria database"}, "ground_state": {"method": "r²SCAN", "program": "our DFT code", "energy_above_hull_meV_per_atom": 0, "magnetic_order": "none"}, "run_times": {"this_property": ["Our DFT code, r²SCAN single point with density of states (4 atoms, 294 k-points, 2,925-point k-mesh for the density of states): 31 s on 4 vCPUs (Intel Xeon)."]}}